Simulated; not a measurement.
{"formula": "C4H12B10O4", "space_group": "P-1", "property": "refractive index and optical absorption", "method": {"name": "r²SCAN+rVV10 by independent particles, moved to HSE06's gap, without excitons, local fields, phonons or spin–orbit coupling", "program": "dft", "known_error": "In our tests on three crystals of molecules or rare-gas atoms the refractive index was 6 to 9% too high, partly because their relaxed cells are denser than the measured ones."}, "notes": ["The onsets rest on HSE06's gap, which is too narrow in such crystals, and leave out excitons, which lower a real edge and so take back much of that error, or reverse it. In our two tests, that gap lay 0.3 and 0.4 eV above the measured edge of absorption.", "Coordinates of k are in the reciprocal axes of the conventional cell.", "The remaining notes are on the crystal's structure and ground state.", "In a crystal of molecules, the gap in r²SCAN+rVV10 was typically 35 to 45% narrower than by G₀W₀ in our tests."], "values": {"refractive_index_at_long_wavelengths": 1.72, "electronic_permittivity": 2.95, "refractive_index_at_589_nm": 1.74, "refractive_index_at_589_nm_by_polarisation": {"at 44° from c": 1.68, "at 56° from c": 1.74, "at 23° from b": 1.79}, "birefringence_at_long_wavelengths": 0.099, "birefringence_at_589_nm": 0.104, "abbe_number": 50, "onset_of_direct_absorption_at_1_per_μm_eV": 6.56, "onset_above_band_gap_eV": 0.4, "onset_of_direct_absorption_at_10_per_μm_eV": 7.0, "direct_absorption_at_589_nm_per_μm": 0, "efficiency_of_an_ideal_solar_cell_0.5_μm_thick_by_direct_absorption_percent": 0.0}, "structure": {"cell": {"a": 6.504, "b": 6.977, "c": 7.07, "alpha": 78, "beta": 74.83, "gamma": 63.1}, "sites": [["C", "2i", 0.1644, 0.3447, 0.345], ["C", "2i", 0.32, 0.1881, 0.1937], ["H", "2i", 0.0158, 0.3509, 0.9074], ["H", "2i", 0.1031, 0.0501, 0.592], ["H", "2i", 0.1962, 0.6756, 0.7004], ["H", "2i", 0.3883, 0.5769, 0.2548], ["H", "2i", 0.3959, 0.8977, 0.9949], ["H", "2i", 0.4638, 0.2065, 0.5622], ["B", "2i", 0.0196, 0.4021, 0.7368], ["B", "2i", 0.0513, 0.2373, 0.5637], ["B", "2i", 0.1279, 0.5983, 0.6111], ["B", "2i", 0.2259, 0.5547, 0.361], ["B", "2i", 0.2704, 0.3319, 0.5462], ["O", "2i", 0.2602, 0.0576, 0.1598], ["O", "2i", 0.4862, 0.7923, 0.8916]], "relaxed_in": "r²SCAN+rVV10", "starting_structure": "a measured one from the Crystallography Open Database"}, "ground_state": {"method": "r²SCAN+rVV10", "program": "dft", "energy_above_hull_meV_per_atom": 363, "magnetic_order": "none"}, "notes_on_the_results": {"notes": ["Every transition is moved up by 1.22 eV, which makes the least direct gap 6.16 eV, as in HSE06. That is also its band gap.", "The transition across r²SCAN+rVV10's least direct gap, at the zone-boundary point k = (0.5, 0.5, 0.5), is forbidden or nearly so: its Kane energy 2|p|²/m is under 0.01 eV. The first transition at that point whose mean Kane energy is 1 eV or more lies 1.24 eV higher.", "Direct absorption that is under 1 per μm, but can still matter in a thick piece, begins at the least direct gap of 6.16 eV.", "Some polarisation reaches 1 per μm at 6.40 eV, and at 7.04 eV all of them do, a spread of 0.64 eV. The first polarisation lies at 45° from c and the last at 49° from c, 86° apart. In between, the strongest absorption falls back to 0.36 per μm, at 6.73 eV.", "Up to 13 eV, the mean ε₂, smoothed by 0.1 eV, has peaks of 1.5 at 7.5 eV, 6.6 at 8.4 eV, 4.8 at 9.4 eV and 4.9 at 11.7 eV.", "The remaining notes are on the crystal's structure and ground state.", "Its volume ends 5% smaller than in the measured structure from which it began. The calculation leaves out thermal and zero-point expansion."]}, "run_times": {"this_property": ["HSE06 single point with band energies (30 atoms, 3×3×3 k-mesh, bands at 7 k-points): 13 s on 16 vCPUs (AMD EPYC).", "r²SCAN+rVV10 single point with independent-particle optics (30 atoms, 80 k-points, 111 bands, k·p interpolation between the k-points): 31 s on 16 vCPUs (AMD EPYC).", "r²SCAN+rVV10 single point with independent-particle optics (30 atoms, 80 k-points, 1 k-point for the optics, 48 empty bands): 18 s on 16 vCPUs (AMD EPYC).", "Together these used 17 vCPU-minutes."]}}